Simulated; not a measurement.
{"formula": "CaSn(OH)2Br2", "space_group": "P3m1", "property": "spin–orbit splittings at the band edges", "method": {"name": "r²SCAN with spin–orbit coupling", "program": "our DFT code", "known_error": "In our tests on 11 semiconductors with no atom heavier than tellurium, r²SCAN's split-off energies were typically 5% under the measured ones (in Carrier and Wei, arXiv:cond-mat/0403409), while its gaps are usually too narrow, and its spin splittings have had only one test against measurement (Sakano et al., arXiv:1205.3005)."}, "notes": ["The bands, and so the gap, were made self-consistent with spin–orbit coupling, with no atom moved.", "Coordinates of k are in the reciprocal axes of the conventional cell.", "The remaining notes are on the crystal's structure and ground state.", "The gap in r²SCAN is typically 20 to 30% too narrow, by our tests."], "values": {"r²SCAN_gap_without_the_coupling_eV": 2.69, "r²SCAN_gap_with_the_coupling_eV": 2.61, "valence_top_at": "H", "conduction_bottom_at": "near k = (0.01, 0, 0.49)", "valence_spin_splitting_meV": 74, "conduction_spin_splitting_meV": 5, "conduction_spin_splitting_coefficient_α_eV_Å": 0.2}, "structure": {"cell": {"a": 4.006, "c": 10.525}, "sites": [["Ca", "1a", 0, 0, 0], ["Sn", "1b", "1/3", "2/3", 0.4999], ["O", "1c", "2/3", "1/3", 0.0544], ["O", "1c", "2/3", "1/3", 0.5682], ["H", "1c", "2/3", "1/3", 0.1464], ["H", "1c", "2/3", "1/3", 0.6605], ["Br", "1a", 0, 0, 0.2985], ["Br", "1b", "1/3", "2/3", 0.8128]], "relaxed_in": "r²SCAN", "starting_structure": "a calculated one from the Open Quantum Materials Database"}, "ground_state": {"method": "r²SCAN", "program": "our DFT code", "energy_above_hull_meV_per_atom": 68, "magnetic_order": "none"}, "repeats": [{"of": "a study of the band edges with spin–orbit coupling", "report": ["VASP calculated the crystal again in r²SCAN with spin–orbit coupling, self-consistently and with no atom moved. VASP's levels were taken at the k-points of our DFT code's edges. The bands without the coupling are our DFT code's, and so is the finding of which levels have opposed spins.", "Band gap with the coupling: 2.62 eV, indirect, from H to a point near k = (0.01, 0, 0.49). Here k is in the reciprocal axes of the conventional cell.", "Without the coupling, neither edge is a threefold level that lies clear of the other bands, so no split-off energy is given.", "Spins at the valence edge: the band's two branches lie 75 meV apart. The edge is a valley away from the k-points at which time reversal makes them meet, so it has no linear coefficient.", "Spins at the conduction edge: the band's two branches lie 4.9 meV apart. The edge lies 0.015 Å⁻¹ from A, where time reversal makes them meet, and under 1 meV lower than the band there. Near A they part by 2αk, with a linear coefficient α of 0.19 eV Å across [0 0 1] and next to nothing along it."]}], "notes_on_the_results": {"notes": ["Without the coupling, neither edge is a threefold level that lies clear of the other bands, so no split-off energy is given.", "Spins at the valence edge: the band's two branches lie 74 meV apart, with their spins along [0 0 1]. The edge is a valley away from the k-points at which time reversal makes them meet, so it has no linear coefficient.", "Spins at the conduction edge: the band's two branches lie 5.0 meV apart. The edge lies 0.015 Å⁻¹ from A, where time reversal makes them meet, and under 1 meV lower than the band there. Near A they part by 2αk, with a linear coefficient α of 0.20 eV Å across [0 0 1] and next to nothing along it. The spins circle round the point at right angles to k, in Rashba's pattern. Their component along any one axis makes up at most 50% of their squared length, with each direction of k weighted by its splitting squared. Rashba's pattern makes up 100% of the spins' squared length, with the same weights."]}, "run_times": {"this_property": ["Our DFT code, r²SCAN+SOC single point with band energies (8 atoms, 72 k-points, with a search for the band edges over many further k-points): 17 s on 16 vCPUs (Intel Xeon)."]}}